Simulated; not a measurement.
{"formula": "GeNb2Te4", "space_group": "P2_1/c", "property": "point defect", "of": {"defect": "As on Te's site", "site": ["Te", "4e", 0.0564, 0.011, 0.3813]}, "method": {"name": "HSE06 supercell at one k-point, with the atoms held where r²SCAN+rVV10 left them after a search in PBEsol, and corrected for its size", "program": "VASP 6.6.1, with our DFT code for the band gap and the permittivities, our DFT code for the step to the valence-band top, and pydefect 0.10.1 for the correction", "known_error": "Only two deep acceptors' levels were checked, which were 0.06 and 0.13 eV deeper than measured; those tests had no host whose gap r²SCAN closes. Any check of this hybrid's levels against measurement, here or in the notes, used r²SCAN's step from the supercell's highest filled level to the valence-band top. None was repeated with the hybrid's own step, which is used here. That step is calculated in our DFT code, and is taken to be the same in VASP."}, "notes": ["Only the nearest neighbours are listed, so longer bonds may be left out.", "A shallow level's depth isn't the hybrid's own, since the model takes its mass and permittivity from the study in r²SCAN."], "caution": "Some of these results are doubtful; see the notes after them.", "structure": {"cell": {"a": 6.483, "b": 7.947, "c": 15.053, "beta": 107.4}, "sites": [["Ge", "4e", 0.25, 0.1253, 0.2495], ["Nb", "4e", 0.144, 0.715, 0.7499], ["Nb", "4e", 0.3558, 0.0344, 0.7503], ["Te", "4e", 0.0564, 0.011, 0.3813], ["Te", "4e", 0.1266, 0.5112, 0.3819], ["Te", "4e", 0.3733, 0.7387, 0.1185], ["Te", "4e", 0.4447, 0.241, 0.1182]], "relaxed_in": "r²SCAN+rVV10", "starting_structure": "a calculated one from the Materials Project"}, "values": {"host_band_gap_eV": 0.24, "stable_charges": [0, -1], "transition_levels": [{"charges": "0/-1", "above_valence_band_eV": 0.03, "below_conduction_band_eV": 0.21, "kind": "shallow acceptor"}]}, "ground_state": {"method": "r²SCAN+rVV10", "program": "our DFT code", "energy_above_hull_meV_per_atom": 0, "magnetic_order": "none"}, "notes_on_the_results": {"notes": ["Charges from +1 to −1 were calculated, in a supercell of 56 atoms whose images lie 10.3 Å apart. There, at one mean-value k-point, away from Γ, VASP relaxed ten defect structures with PBEsol, and then, with r²SCAN+rVV10, the best at each charge that the defect held. A relaxation stops, often at its first step in the second functional, once it is predicted to gain under 4 meV more in the first or 8 meV in the second, and that gain is counted. One that runs out of steps may have up to 50 meV left. The size correction (after Kumagai and Oba) uses a static permittivity of 10 to 24 by axis, from our DFT code's perturbation theory with r²SCAN. That functional gives this crystal a direct gap of only 0.33 eV, so the permittivity is a rough one, from a coarse k-mesh that avoids the points of high symmetry. Of three sites it is on the one that is lowest at a charge of −1, by 0.01 and 0.01 eV in PBEsol. Its other charges were started only there, and on another site its levels may differ. Of the four sites that Te has, only three were calculated.", "VASP then ran HSE06 on three of the defect's structures and on the perfect cell, with the atoms held. Those are the states that were stable in r²SCAN or might become so, and the hybrid hasn't tested any other charge. The valence-band top is the perfect cell's highest level, moved by HSE06's own step from its k-point to the true top, and the gap of 0.2 eV is HSE06's by our DFT code. Spin–orbit coupling is left out, and may narrow that gap by up to a few tenths of an eV. The step from the perfect cell's highest filled level to the valence-band top is 0.44 eV, by two HSE06 runs in our DFT code on r²SCAN+rVV10's structures: the perfect supercell at its one k-point, and the crystal's own cell on a k-mesh. Having only one k-point shifts that level, usually downwards through the exact exchange, and counting the step from it cancels that error.", "As the Fermi level rises through the gap, the defect's charge goes from 0 to −1. (0/−1) is shallow: no deeper state of its hole was found, and a hydrogen-like model with a calculated band mass of 0.56 free-electron masses binds it by roughly 0.026 eV. No positive state was found to be stable in the gap (though the crossing (+1/−1) lies only 0.21 eV inside the valence band).", "Counting from the valence-band top, the study from r²SCAN+rVV10's energies, in the same gap, has (0/−1) shallow, about 0.026 eV from the valence-band top by a hydrogen-like model.", "At a charge of −1, it has 1 Ge at 2.56 Å, 3 Nb at 2.67 to 2.83 Å and 1 Te at 3.20 Å, where Te had 1 Ge at 2.80 Å, 3 Nb at 2.83 to 2.97 Å and 1 Te at 3.32 Å.", "The remaining notes are on the crystal's structure and ground state.", "The ground state's band edges weren't searched for again with spin–orbit coupling, so its gap with that may be too wide.", "In r²SCAN+rVV10, a gap as narrow as this crystal's is often half the real one, or less."]}, "run_times": {"this_property": ["Our DFT code, r²SCAN single point, 2 runs (28 atoms): 11 s (18 k-points) and 24 s (60 k-points) on 16 vCPUs.", "Our DFT code, r²SCAN single point with band energies, 2 runs (28 atoms, 36 k-points): 84 s (bands at 14 k-points) and 2.0 min (bands at 92 k-points) on 4 vCPUs (Intel Xeon).", "Our DFT code, HSE06 single point with band energies, 2 runs (28 atoms, 16 k-points): 5.4 min (bands at 1 k-point) and 6.4 min (bands at 5 k-points) on 32 vCPUs (AMD EPYC).", "Our DFT code, HSE06 single point (28 atoms, 16 k-points): 6.3 min on 32 vCPUs (AMD EPYC).", "Our DFT code, r²SCAN single point with band energies (28 atoms, 30 k-points, bands at 4 k-points): 15 s on 16 vCPUs (AMD EPYC).", "Our DFT code, r²SCAN DFPT permittivity and Born charges with their ground state (28 atoms, 18 k-points): 22 min on 16 vCPUs (AMD EPYC).", "Our DFT code, r²SCAN DFPT Γ-point phonons with their ground state (28 atoms, 18 k-points): 3.6 h on 16 vCPUs (AMD EPYC).", "pydefect, finite-size charge corrections, 12 runs: 2 to 3 s each on 4 vCPUs (AMD EPYC), summing to 29 s.", "Our DFT code, HSE06 single point of the perfect supercell for the step to the valence-band top (56 atoms, 1 k-point): 13 s on 16 vCPUs (Intel Xeon).", "Our DFT code, HSE06 single point with band edges for the step to the valence-band top (28 atoms, 32 k-points): 32 s on 16 vCPUs (Intel Xeon).", "Its runs, timed or not, include those on the perfect crystal, and the semilocal search for the defect's structures."]}}